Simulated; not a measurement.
{"material": "amorphous Ta₂O₅", "defect": "Pt in place of Ta", "method": "These results are calculated by density functional theory, in the hybrid HSE06 unless a key names another functional. The film is modelled by 6 periodic cells, with no surface, which were chosen from 8 for a low energy and a wide gap. First the learned potential PET-MAD-S 1.6 quenched them from the melt at about 70 K/ps, with springs to keep hot anions from pairing. r²SCAN then aged each by keeping whichever of over 100 local disturbances lowered it, and r²SCAN+rVV10 relaxed it to zero stress. Plain r²SCAN then relaxed its atoms once more. Each site is a random Ta atom of a cell. The film only relaxes about the defect, and isn't melted or annealed with it, so an impurity that was there during growth may be bonded otherwise. Our plane-wave PAW DFT code relaxed each charge at fixed volume and spin, first in r²SCAN (500 eV) from distorted starts and from the neighbouring charges' structures, and then in HSE06 (450 eV) from the best of those, at Γ. Spin–orbit coupling and zero-point motion are left out. Charged cells have Kumagai and Oba's correction, and vertical levels that of Gake et al., both in our own code, with the film's dielectric constants from perturbation theory in r²SCAN, at Γ in one to three of its cells.", "known_error": "In our tests, mostly on vacancies, H and main-group guests in oxides and nitrides, a site's thermodynamic level in HSE06 moved by 0.05 eV in VASP at the same structures (root mean square), by 0.2 in a cell four times as large, and by 0.2 with 60% more starts, which moved a mean of six sites by 0.1. Most hardly moved, and a few by 1 eV or more. Those starts moved HSE06's vertical levels by 0.4 eV, and formation energies in both HSE06 and r²SCAN by 0.2, apart from two sites in Si₃N₄. Where we compared them, HSE06's gaps of such cells lay from about 1.5 eV under measured ones (SiO₂ and AlN) to about 1 over (Nb₂O₅), so whether a level near an edge is in a real film's gap isn't settled.", "check_against_measurements": "In HSE06, eleven vertical levels in amorphous oxides were 0.9 eV from measured absorption, photoemission and detrapping energies (root mean square), which misses our bar of 0.6, though an absorption also has the attraction that these leave out. The error in a change was 1.2 eV, against 2.1 for predicting none. HSE06's thermodynamic levels in two silicate glasses failed against redox potentials in melts: under 80% of pairs were in order, and changes were worse than predicting none. A melt compensates each charge and these cells don't, and the errors follow the defect's charge, by about 1 eV for each unit.", "definitions": "A level is the Fermi level at which two relaxed charges are equal in energy, whatever barrier lies between them. A vertical level keeps the atoms of its first charge, and has no attraction between electron and hole. Each method's edges are its own highest filled and lowest empty levels of the same cell with nothing added. They can be tail states, and they and the film's own traps can lie on the miscoordinated atoms that a fast quench leaves. U is the level at which a charge gains an electron less that at which it loses one. It is given only at sites where every carrier is on or beside the defect, and the spin on the Pt changes in both steps with no bond between anions made or broken, so its mean needn't be the difference of the mean levels. A carrier counts as spread if under about half of it lies in a sphere of 15 atoms' volume. So small a cell can't hold a shallow, hydrogen-like state. A state with no unpaired electron is spin-restricted. Each method has its own state of each charge, which is the lowest that it found, except that one with a spread carrier has to be 0.7 eV lower to count, and one with a carrier trapped elsewhere 0.5 eV. Charges that weren't tried can be lower, as the film itself can trap further carriers. A bond is any contact within 0.45 Å of the covalent radii's sum that no third atom bridges at over 80°. Formation energies have the Fermi level at the method's own valence edge, and exchange atoms with fcc Pt and bcc Ta. They leave out what the glass itself gained, where undoing the defect shows a gain. If the Pt held all the change, its formal valence would be the charge plus 5. An atom's spin or share is that in its Voronoi cell.", "charges_tried": ["0", "−1", "−2", "−3", "−4"], "charges_left_out_as_too_large_for_the_cell": ["−5"], "site": "3 of 6", "place_angstrom": [10.14, 9.24, 7.38], "bonds_of_the_Ta_that_was_there_in_r2scan": "O at 1.91, O at 2.02, O at 2.04, O at 2.05, O at 2.07, O at 2.09, O at 2.13 Å", "the_host_cells_atoms_by_number_of_bonds_in_r2scan": {"O": {"2": 53, "3": 22}, "Ta": {"5": 11, "6": 16, "7": 3}}, "structure_before_relaxing_made_from_the_r2scan_host": {"lattice_angstrom": [[11.624, -0.407, 0.183], [-0.397, 11.579, -0.076], [0.184, -0.077, 10.814]], "positions_angstrom": {"O1": [2.91, 5.74, 5.23], "O2": [9.47, 3.87, 9.41], "O3": [9.46, 6.57, 5.04], "O4": [4.05, 11.35, 11.11], "O5": [1.87, 8.79, 4.01], "O6": [4.8, 4.68, 3.79], "O7": [8.58, 9.22, 6.25], "O8": [9.9, 10.97, 2.96], "O9": [0.18, 5.49, 5.6], "O10": [2.19, 9.93, 1.69], "O11": [-0.23, 8.32, 6.18], "O12": [9.39, 3.57, 1.46], "O13": [-0.16, 4.14, 3.32], "O14": [2.23, 11.22, 5.72], "O15": [3.24, 1.93, 1.43], "O16": [4.48, 6.99, 6.96], "O17": [4.44, 8.81, 9.88], "O18": [5.48, 8.97, 5.09], "O19": [1.56, 3.87, 1.14], "O20": [4.92, 6.21, 9.63], "O21": [5.24, 0.93, 8.6], "O22": [9.74, 9.31, 0.92], "O23": [8.48, 1.84, 3.33], "O24": [10.16, 2.31, 7.24], "O25": [7.59, 8.34, 3.46], "O26": [4.18, 1.59, 3.75], "O27": [10.09, -0.37, 7.92], "O28": [4.41, 3.44, 9.27], "O29": [1.49, 6.33, 2.96], "O30": [11.2, 1.51, 1.53], "O31": [-0.09, 6.08, 8.19], "O32": [5.13, 4.33, 6.66], "O33": [-0.27, 8.4, 2.58], "O34": [5.94, 2.55, 2.35], "O35": [7.23, 10.84, 2.43], "O36": [6.73, 3.68, 8.77], "O37": [1.76, 13.21, -1.05], "O38": [2.32, 7.27, 9.05], "O39": [6.88, 7.98, 7.79], "O40": [6.9, 8.16, 10.64], "O41": [7.65, 4.67, 3.51], "O42": [7.25, 4.02, 0.59], "O43": [9.58, 0.05, 10.85], "O44": [4.47, 10.83, 3.06], "O45": [11.07, 4.9, 0.4], "O46": [9.02, 6.4, 2.07], "O47": [0.69, 7.58, 11.17], "O48": [9.08, 4.74, 6.98], "O49": [2.39, 8.75, 6.8], "O50": [6.99, 10.84, 4.9], "O51": [8.37, 1.56, 9.04], "O52": [4.29, 4.05, 0.85], "O53": [3.9, 2.04, 6.41], "O54": [9.53, 7.35, 7.84], "O55": [-0.35, 10.74, 5.89], "O56": [5.95, 5.96, 11.87], "O57": [0.88, 0.93, 7.91], "O58": [3.18, -1.08, 8.9], "O59": [7.08, 11.04, 7.51], "O60": [3.07, 7.34, 1.13], "O61": [5.25, 8.53, 2.11], "O62": [0.72, -0.31, 0.19], "O63": [7.61, 5.75, 9.79], "O64": [0.04, 9.92, 8.49], "O65": [0.96, 2.04, 5.49], "O66": [4.92, 9.73, 7.63], "O67": [6.52, 6.42, 5.03], "O68": [2.02, 0.41, 3.39], "O69": [6.92, -0.78, 10.13], "O70": [1.96, 4.55, 9.61], "O71": [7.03, 2.34, 6.74], "O72": [9.84, 0.5, 5.37], "O73": [8.9, 9.35, 9.11], "O74": [9.72, 6.78, 10.38], "O75": [2.49, 3.43, 3.85], "Ta76": [10.29, 7.63, 1.27], "Ta77": [10.3, 11.22, 1.13], "Ta78": [0.98, 6.12, 9.67], "Ta79": [8.75, 0.09, 3.91], "Ta80": [5.81, 4.73, 10.26], "Ta81": [4.82, 5.68, 5.52], "Ta82": [10.43, 6.03, 6.7], "Ta83": [1.26, 9.54, 5.57], "Ta84": [11.37, 3.35, 1.74], "Ta85": [1.44, 5.05, 4.26], "Ta86": [9.15, 4.9, 10.83], "Ta87": [5.32, 2.56, 7.62], "Ta88": [5.12, -0.74, 9.55], "Ta89": [1.64, 8.18, 2.1], "Ta90": [2.95, 3.08, 10.59], "Ta91": [7.98, 7.63, 9.27], "Ta92": [4.91, 7.6, 0.51], "Ta93": [6.03, 9.7, 3.36], "Ta94": [8.53, -0.27, 9.2], "Ta95": [7.65, 3.27, 2.39], "Ta96": [1.54, -0.26, 9.19], "Ta97": [6.67, 9.5, 6.53], "Ta98": [4.18, 3.25, 2.73], "Ta99": [2.67, 1.37, 5.02], "Ta100": [3.47, 0.06, 2.2], "Ta101": [11.16, 0.83, 6.7], "Ta102": [8.04, 6.6, 3.88], "Ta103": [8.47, 3.08, 7.84], "Ta104": [3.69, 8.22, 8.07], "Pt105": [10.14, 9.24, 7.38]}}, "gap_in_hse06_ev": 4.79, "gap_in_r2scan_ev": 3.71, "levels": [{"charges": "0/−1", "above_valence_edge_in_hse06_ev": 1.56, "below_conduction_edge_in_hse06_ev": 3.23, "above_valence_edge_in_r2scan_ev": 0.99}, {"charges": "−1/−2", "above_valence_edge_in_hse06_ev": 3.08, "below_conduction_edge_in_hse06_ev": 1.72, "above_valence_edge_in_r2scan_ev": 2.25}, {"charges": "−2/−3", "above_valence_edge_in_hse06_ev": 2.29, "below_conduction_edge_in_hse06_ev": 2.5, "above_valence_edge_in_r2scan_ev": 1.68}, {"charges": "−3/−4", "above_valence_edge_in_hse06_ev": 4.2, "below_conduction_edge_in_hse06_ev": 0.59, "above_valence_edge_in_r2scan_ev": 3.3}, {"charges": "−1/−3", "above_valence_edge_in_hse06_ev": 2.68, "below_conduction_edge_in_hse06_ev": 2.11, "above_valence_edge_in_r2scan_ev": 1.96}], "vertical_levels": [{"from_charge": "0", "to_charge": "−1", "above_valence_edge_in_hse06_ev": 3.0, "below_conduction_edge_in_hse06_ev": 1.79}, {"from_charge": "−1", "to_charge": "0", "above_valence_edge_in_hse06_ev": 0.55, "below_conduction_edge_in_hse06_ev": 4.25}, {"from_charge": "−1", "to_charge": "−2", "above_valence_edge_in_hse06_ev": 4.95, "below_conduction_edge_in_hse06_ev": -0.16, "notes_on_hse06": ["Here it lies within the conduction band."]}, {"from_charge": "−2", "to_charge": "−1", "above_valence_edge_in_hse06_ev": 0.56, "below_conduction_edge_in_hse06_ev": 4.24}, {"from_charge": "−2", "to_charge": "−3", "above_valence_edge_in_hse06_ev": 3.38, "below_conduction_edge_in_hse06_ev": 1.41}, {"from_charge": "−3", "to_charge": "−2", "above_valence_edge_in_hse06_ev": 1.28, "below_conduction_edge_in_hse06_ev": 3.51}, {"from_charge": "−4", "to_charge": "−3", "above_valence_edge_in_hse06_ev": 2.06, "below_conduction_edge_in_hse06_ev": 2.73}], "u_by_charge_in_hse06_ev": {"−1": 1.51, "−2": -0.79, "−3": 1.91}, "states_in_hse06": [{"charge": "0", "unpaired_electrons": 1, "carriers": "on or beside the defect", "lowest_of_the_charges_tried_at_fermi_levels": "below 1.56 eV", "formation_energy_in_r2scan_ev": 10.96, "bonds_of_the_added_Pt": "O at 1.92, O at 1.95, O at 1.98, O at 2.01, O at 2.04, O at 2.08 Å", "atoms_with_most_spin": [{"atom": "O7", "spin": 0.74, "from_the_added_atom_angstrom": 1.9, "bonds": "Pt at 1.92, Ta at 2.23 Å"}, {"atom": "Pt105", "spin": 0.17}], "unpaired_electrons_tried_in_either_method": [1, 3, 5], "starts": {"HSE06": 3, "r²SCAN": 12}, "largest_force_ev_per_angstrom": 0.036, "relaxed_positions_of_atoms_that_moved_over_0.15_angstrom": {"O1": [2.91, 5.31, 5.63], "O5": [2.06, 8.87, 4.3], "O6": [4.64, 4.74, 3.67], "O7": [8.75, 9.22, 5.97], "O10": [2.19, 9.96, 1.85], "O11": [-0.19, 8.32, 5.97], "O14": [2.3, 11.31, 5.83], "O16": [4.68, 6.89, 6.86], "O17": [4.25, 8.81, 9.91], "O22": [10.0, 9.28, 1.14], "O27": [10.15, -0.52, 7.97], "O28": [4.36, 3.52, 9.16], "O29": [1.93, 6.33, 3.34], "O32": [5.42, 4.23, 6.5], "O33": [0.09, 7.99, 2.39], "O38": [2.4, 6.94, 8.84], "O39": [7.08, 7.95, 7.66], "O40": [6.71, 8.13, 10.52], "O43": [9.52, 0.05, 10.99], "O47": [0.51, 7.67, 10.57], "O49": [2.64, 8.69, 6.97], "O51": [8.52, 1.52, 9.05], "O54": [9.62, 7.54, 7.85], "O55": [-0.24, 10.93, 5.72], "O57": [0.76, 1.14, 7.96], "O58": [3.22, -0.8, 8.82], "O59": [7.21, 10.93, 7.49], "O62": [0.59, -0.36, -0.08], "O64": [0.45, 9.94, 7.87], "O66": [5.02, 9.6, 7.74], "O67": [6.46, 6.38, 4.81], "O70": [1.79, 4.37, 9.57], "O72": [9.7, 0.49, 5.47], "O73": [8.76, 9.39, 9.56], "O74": [9.58, 6.81, 10.38], "Ta76": [10.47, 7.54, 1.11], "Ta78": [0.91, 6.06, 9.53], "Ta81": [4.85, 5.55, 5.46], "Ta83": [1.43, 9.62, 5.91], "Ta85": [1.49, 4.98, 4.45], "Ta89": [1.93, 8.2, 2.49], "Ta96": [1.54, -0.14, 9.05], "Ta104": [3.88, 7.9, 8.16], "Pt105": [10.35, 9.31, 7.03]}}, {"charge": "−1", "unpaired_electrons": 0, "carriers": "on or beside the defect", "lowest_of_the_charges_tried_at_fermi_levels": "above 1.56 eV and below 2.68 eV", "formation_energy_in_r2scan_ev": 11.95, "correction_included_in_hse06_ev": 0.07, "bonds_of_the_added_Pt": "O at 1.96, O at 1.99, O at 2.00, O at 2.02, O at 2.05, O at 2.09 Å", "unpaired_electrons_tried_in_either_method": [0, 2, 4], "starts": {"HSE06": 1, "r²SCAN": 14}, "largest_force_ev_per_angstrom": 0.014, "relaxed_positions_of_atoms_that_moved_over_0.15_angstrom": {"O1": [2.9, 5.26, 5.64], "O5": [2.04, 8.86, 4.33], "O6": [4.61, 4.74, 3.64], "O7": [8.59, 9.17, 6.07], "O8": [9.91, 11.13, 2.98], "O10": [2.19, 9.94, 1.87], "O11": [-0.21, 8.3, 6.0], "O16": [4.65, 6.86, 6.82], "O17": [4.28, 8.8, 9.97], "O22": [10.0, 9.29, 1.15], "O28": [4.35, 3.54, 9.13], "O29": [1.91, 6.32, 3.37], "O32": [5.43, 4.22, 6.48], "O33": [0.08, 7.98, 2.4], "O38": [2.43, 7.01, 8.87], "O40": [6.74, 8.14, 10.67], "O43": [9.52, 0.07, 11.0], "O47": [0.51, 7.71, 10.58], "O49": [2.64, 8.68, 6.98], "O52": [4.29, 3.98, 0.72], "O54": [9.54, 7.53, 7.86], "O55": [-0.27, 10.91, 5.74], "O56": [5.81, 5.93, 11.82], "O57": [0.72, 1.13, 7.97], "O58": [3.2, -0.78, 8.85], "O61": [5.07, 8.48, 2.23], "O62": [0.59, -0.35, -0.06], "O64": [0.43, 9.93, 7.88], "O66": [4.97, 9.62, 7.78], "O67": [6.46, 6.36, 4.81], "O70": [1.8, 4.41, 9.57], "O72": [9.68, 0.5, 5.44], "O73": [8.73, 9.42, 9.57], "Ta76": [10.46, 7.55, 1.12], "Ta81": [4.84, 5.53, 5.44], "Ta82": [10.3, 6.12, 6.7], "Ta83": [1.42, 9.59, 5.94], "Ta85": [1.47, 4.96, 4.47], "Ta89": [1.92, 8.18, 2.52], "Ta96": [1.52, -0.14, 9.06], "Ta104": [3.97, 7.93, 8.15], "Pt105": [10.32, 9.29, 7.06]}}, {"charge": "−2", "unpaired_electrons": 1, "carriers": "on or beside the defect", "formation_energy_in_r2scan_ev": 14.19, "correction_included_in_hse06_ev": 0.13, "bonds_of_the_added_Pt": "O at 1.89, O at 1.90, O at 2.01, O at 2.04 Å", "atoms_with_most_spin": [{"atom": "Pt105", "spin": 0.59}, {"atom": "O54", "spin": 0.19, "from_the_added_atom_angstrom": 1.9, "bonds": "Pt at 1.89, Ta at 2.04, Ta at 2.16 Å"}, {"atom": "O64", "spin": 0.18, "from_the_added_atom_angstrom": 1.9, "bonds": "Pt at 1.90, Ta at 1.96, Ta at 2.40 Å"}], "other_minima": [{"uncorrected_energy_over_this_in_hse06_ev": 0.3, "unpaired_electrons": 1}], "unpaired_electrons_tried_in_either_method": [1, 3], "starts": {"HSE06": 2, "r²SCAN": 16}, "largest_force_ev_per_angstrom": 0.036, "relaxed_positions_of_atoms_that_moved_over_0.15_angstrom": {"O2": [9.43, 3.73, 9.34], "O3": [9.68, 6.41, 5.0], "O4": [4.35, 11.37, 11.15], "O7": [8.01, 8.27, 5.56], "O8": [9.83, 11.17, 2.85], "O9": [0.19, 5.17, 5.74], "O10": [2.2, 10.0, 1.55], "O11": [-0.02, 8.1, 6.23], "O14": [2.61, 10.98, 5.79], "O18": [5.36, 9.0, 4.97], "O21": [5.44, 0.91, 8.63], "O22": [9.59, 9.35, 0.96], "O23": [8.47, 1.99, 3.5], "O24": [10.11, 2.25, 6.96], "O25": [7.28, 8.28, 3.13], "O26": [4.03, 1.96, 4.18], "O27": [10.62, -0.03, 8.22], "O29": [1.18, 6.53, 3.04], "O32": [5.02, 4.24, 6.61], "O33": [-0.19, 8.84, 2.45], "O34": [5.98, 2.62, 2.5], "O41": [7.71, 4.89, 3.54], "O44": [4.5, 11.08, 3.11], "O45": [11.03, 4.78, 0.3], "O46": [9.2, 6.68, 2.43], "O49": [2.54, 8.68, 6.83], "O51": [8.38, 1.42, 8.81], "O53": [3.86, 1.94, 6.67], "O54": [9.37, 7.09, 7.83], "O55": [0.0, 10.95, 5.47], "O57": [1.43, 0.99, 7.37], "O58": [3.29, -0.84, 8.97], "O59": [7.68, 10.62, 7.27], "O61": [5.01, 8.79, 1.97], "O62": [0.48, -0.34, -0.25], "O64": [0.51, 10.03, 7.88], "O65": [0.96, 2.09, 5.29], "O68": [2.26, 0.38, 3.53], "O69": [7.13, -0.91, 9.82], "O72": [9.79, 0.23, 5.41], "O73": [9.17, 9.24, 9.21], "O74": [9.66, 6.73, 10.53], "O75": [2.4, 3.83, 3.43], "Ta77": [10.23, 11.22, 0.98], "Ta82": [10.46, 5.88, 6.61], "Ta88": [5.29, -0.76, 9.56], "Ta94": [8.82, -0.36, 8.98], "Ta95": [7.64, 3.42, 2.52], "Ta96": [1.67, -0.04, 8.94], "Ta97": [6.67, 9.29, 6.39], "Ta99": [2.64, 1.15, 5.35], "Ta101": [11.23, 0.71, 6.53], "Ta102": [8.0, 6.88, 4.15], "Ta103": [8.5, 2.98, 7.68], "Pt105": [10.57, 8.56, 7.9]}}, {"charge": "−3", "unpaired_electrons": 0, "carriers": "on or beside the defect", "lowest_of_the_charges_tried_at_fermi_levels": "above 2.68 eV and below 4.20 eV", "formation_energy_in_r2scan_ev": 15.87, "correction_included_in_hse06_ev": 0.4, "bonds_of_the_added_Pt": "O at 1.99, O at 2.00, O at 2.02, O at 2.06 Å", "unpaired_electrons_tried_in_either_method": [0, 2], "starts": {"HSE06": 1, "r²SCAN": 17}, "largest_force_ev_per_angstrom": 0.035, "relaxed_positions_of_atoms_that_moved_over_0.15_angstrom": {"O2": [9.43, 3.75, 9.32], "O3": [9.68, 6.45, 5.0], "O4": [4.37, 11.38, 11.15], "O7": [8.0, 8.29, 5.57], "O8": [9.85, 11.17, 2.84], "O9": [0.15, 5.18, 5.73], "O10": [2.21, 10.01, 1.55], "O11": [0.03, 8.05, 6.2], "O14": [2.61, 10.99, 5.8], "O18": [5.37, 9.04, 4.96], "O21": [5.45, 0.93, 8.63], "O23": [8.48, 2.0, 3.49], "O24": [10.14, 2.25, 6.98], "O25": [7.31, 8.31, 3.13], "O26": [4.03, 1.98, 4.16], "O27": [10.67, -0.02, 8.23], "O29": [1.17, 6.55, 3.07], "O30": [11.21, 1.49, 1.38], "O33": [-0.18, 8.86, 2.44], "O34": [5.97, 2.65, 2.52], "O35": [7.19, 11.0, 2.41], "O39": [6.88, 8.07, 7.94], "O41": [7.72, 4.91, 3.53], "O44": [4.51, 11.1, 3.11], "O45": [11.03, 4.77, 0.29], "O46": [9.21, 6.69, 2.43], "O48": [9.07, 4.61, 6.83], "O49": [2.56, 8.69, 6.82], "O51": [8.41, 1.41, 8.79], "O53": [3.88, 1.95, 6.65], "O54": [9.26, 6.95, 7.84], "O55": [0.01, 10.98, 5.45], "O57": [1.46, 1.04, 7.34], "O58": [3.3, -0.81, 8.97], "O59": [7.71, 10.64, 7.25], "O61": [5.05, 8.82, 1.94], "O62": [0.49, -0.33, -0.27], "O64": [0.54, 10.04, 7.82], "O65": [0.96, 2.12, 5.27], "O68": [2.27, 0.38, 3.53], "O69": [7.15, -0.9, 9.8], "O72": [9.81, 0.27, 5.41], "O73": [9.19, 9.24, 9.19], "O74": [9.67, 6.72, 10.54], "O75": [2.39, 3.85, 3.43], "Ta77": [10.24, 11.22, 0.96], "Ta85": [1.3, 5.15, 4.24], "Ta88": [5.3, -0.75, 9.56], "Ta89": [1.63, 8.28, 2.21], "Ta94": [8.85, -0.36, 8.96], "Ta95": [7.64, 3.43, 2.52], "Ta96": [1.64, -0.09, 8.88], "Ta97": [6.67, 9.32, 6.38], "Ta99": [2.64, 1.16, 5.35], "Ta101": [11.25, 0.74, 6.54], "Ta102": [8.0, 6.9, 4.15], "Ta103": [8.51, 3.0, 7.66], "Pt105": [10.57, 8.46, 7.88]}}, {"charge": "−4", "unpaired_electrons": 1, "carriers": "on or beside the defect", "lowest_of_the_charges_tried_at_fermi_levels": "above 4.20 eV", "formation_energy_in_r2scan_ev": 19.16, "correction_included_in_hse06_ev": 0.69, "bonds_of_the_added_Pt": "O at 2.02, O at 2.03, O at 2.39 Å", "atoms_with_most_spin": [{"atom": "Pt105", "spin": 0.74}, {"atom": "O72", "spin": 0.11, "from_the_added_atom_angstrom": 2.4, "bonds": "Ta at 1.91, Ta at 1.94, Pt at 2.39 Å"}], "other_minima": [{"uncorrected_energy_over_this_in_hse06_ev": 0.31, "unpaired_electrons": 1}], "unpaired_electrons_tried_in_either_method": [1, 3], "starts": {"HSE06": 2, "r²SCAN": 15}, "largest_force_ev_per_angstrom": 0.016, "relaxed_positions_of_atoms_that_moved_over_0.15_angstrom": {"O3": [9.6, 6.38, 5.04], "O4": [4.34, 11.41, 11.2], "O5": [2.0, 8.85, 4.1], "O7": [8.05, 8.35, 5.51], "O8": [9.88, 11.29, 2.86], "O9": [0.17, 5.15, 5.77], "O11": [0.05, 7.9, 6.0], "O14": [2.46, 11.01, 5.76], "O16": [4.62, 6.89, 7.0], "O18": [5.38, 8.97, 4.98], "O21": [5.39, 0.92, 8.62], "O23": [8.46, 1.98, 3.54], "O24": [10.15, 2.23, 7.02], "O25": [7.29, 8.28, 3.12], "O26": [4.07, 1.87, 4.08], "O27": [10.65, -0.08, 8.29], "O29": [1.19, 6.5, 3.08], "O30": [11.27, 1.52, 1.33], "O33": [-0.13, 8.78, 2.49], "O34": [5.97, 2.63, 2.52], "O41": [7.69, 4.89, 3.49], "O43": [9.43, 0.12, 10.9], "O44": [4.48, 11.03, 3.15], "O45": [11.05, 4.78, 0.31], "O46": [9.24, 6.65, 2.41], "O48": [9.08, 4.58, 6.88], "O49": [2.64, 8.64, 6.79], "O51": [8.44, 1.43, 8.85], "O53": [3.87, 1.97, 6.61], "O54": [9.4, 6.99, 7.9], "O55": [-0.13, 10.86, 5.46], "O57": [1.38, 1.03, 7.4], "O58": [3.29, -0.83, 9.0], "O59": [7.59, 10.71, 7.31], "O60": [3.1, 7.39, 1.3], "O61": [5.11, 8.87, 1.9], "O62": [0.47, -0.36, -0.28], "O64": [0.67, 9.94, 7.76], "O65": [0.91, 2.02, 5.28], "O68": [2.18, 0.41, 3.5], "O69": [7.08, -0.81, 9.87], "O72": [9.75, 0.18, 5.49], "O73": [8.99, 9.32, 9.33], "O74": [9.68, 6.74, 10.56], "O75": [2.41, 3.77, 3.58], "Ta77": [10.25, 11.25, 0.98], "Ta83": [1.15, 9.43, 5.85], "Ta85": [1.3, 5.14, 4.3], "Ta89": [1.71, 8.28, 2.34], "Ta91": [8.12, 7.68, 9.26], "Ta94": [8.81, -0.4, 9.04], "Ta95": [7.64, 3.4, 2.51], "Ta96": [1.58, -0.19, 8.85], "Ta97": [6.63, 9.35, 6.43], "Ta99": [2.63, 1.16, 5.31], "Ta102": [8.02, 6.85, 4.1], "Ta104": [3.82, 8.14, 8.07], "Pt105": [9.76, 9.41, 5.49]}}]}